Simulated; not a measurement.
{"material": "Ba(110) on W₂C(101) (ζ-Fe₂N structure)", "family": "metal films on conducting carbides and nitrides", "design": {"metal": "Ba(110)", "substrate": "W2C(101)"}, "interface": "Ba(110) on W₂C(101) (ζ-Fe₂N structure)", "metal_structure": "bcc", "model": "A clean film on a clean face, at 0 K. It is strained to a common cell with at least six of its atoms to a layer, and never to a smaller one or a multiple of that, even where the two lattices match, so it usually meets the face at many different sites. The work of adhesion is the work to part them, or twice the metal's surface energy if that is less. The contact angle follows from it by the Young–Dupré equation.", "method": "r²SCAN+rVV10 with PAW at 450 eV, in the DFT code. The learned potential PET-MAD searched for the face's reconstruction and the film's placing, and DFT relaxed the lowest that it found, with the ceramic's lower half held and the film's outer layers rigid. There is no dipole correction. Each material's crystal and surface energy, and an insulator's band edges, were calculated once beforehand, and aren't among this design's timed runs.", "check_against_measurements": {"summary": "The work of adhesion was compared with published wetting, mostly read at second hand (Samsonov 1980, Xiao 1996, Nicholas 1998, Frage 2002, and others). Nearly all is of liquid drops, whose works were divided by 0.78, the median ratio of the liquids' measured tensions to the calculated surface energies. Only six pairs on these crystals were scored, too few for a verdict. Changes between Ag, Cu, Co and Ni on TiN were 0.89 J/m² off, against 1.68 for predicting none. The one change of substrate was 2.7 J/m² off, against a single doubtful angle for Co on ZrN, so the least change is supported only for a change of metal. On TiN and TiC, Ag, Cu, Co and Sn came out 0.5 to 1.2 J/m² too high. Pairs that reacted in the laboratory or were disputed were left out, though some are allowed here, such as Co on TiC. The angle was not scored, and the height is unchecked. Those six are all on the rock salt structure. Two that were found later, Cu on Mo₂C and Ag on Ti₂SnC, were missed by 0.1 and 0.2 J/m². The second was calculated to wet fully, so its value is just twice silver's surface energy. The other structures are unchecked, as are films of Sb, Bi and compounds.", "properties": {"work of adhesion": {"bar": "missed, with an error in a change of 1.30 J/m² where at most 0.45 was allowed, on 4 independent changes where 8 were needed", "least_change_taken_as_resolved": "1.5 J/m²"}}}, "known_limit": "The work to part is the strained film's, while the metal's surface energy is the unstrained one. The contact angle, the cap on the work of adhesion and any interface energy therefore mix the two, and may be biased where the strain changes the film's area by over 5%, as it does in this cell. The size of that bias wasn't calculated.", "warnings": ["To fit the cell, the film is strained by over 7% in one direction, far more than a thick film would hold. The work to part is that strained film's, while the metal's surface energy, which sets the contact angle and caps the work of adhesion, is the unstrained one."], "work_of_adhesion_J_per_m2": 0.8, "work_to_part_J_per_m2": 2.28, "work_to_part_before_sides_relax_J_per_m2": 2.45, "work_to_part_by_PET_MAD_J_per_m2": 1.94, "given_back_as_sides_relax_J_per_m2": {"film": 0.1, "ceramic": 0.07}, "contact_angle_degrees": 0, "metal_surface_energy_J_per_m2": 0.4, "ceramic_surface_energy_mean_of_both_faces_J_per_m2": 3.32, "first_layer_above_highest_ceramic_atom_angstrom": 2.28, "first_layer_to_nearest_ceramic_atom": {"Ba–W": {"least_angstrom": 3.18, "mean_angstrom": 3.34, "film_atoms": 8, "film_atoms_near_the_least": 7, "near_means_within_angstrom": 0.35}, "Ba–C": {"least_angstrom": 2.65, "mean_angstrom": 2.97, "film_atoms": 8, "film_atoms_near_the_least": 7, "near_means_within_angstrom": 0.35}}, "in_the_top_angstrom_of_a_cell_of_the_bare_face": "2 C and 4 W", "area_angstrom2": 127.6, "film_principal_strains": [-0.01, -0.092], "angle_as_laid_between_film_shortest_in_plane_bond_and_face_shortest_repeat_degrees": 57.0, "k_mesh": [4, 2, 1], "crystals": ["W₂C is indexed in Pbcn, with a = 4.710 Å, b = 6.064 Å, c = 5.195 Å, as DFT relaxed it. It started from the Materials Project's entry mp-2034, which PET-MAD relaxed first."], "structure_relaxed_by_PET_MAD": {"cell_angstrom": [[-7.013, 0.0, 0.0], [0.0, -18.193, 0.0], [0.0, 0.0, 33.688]], "elements": ["W", "W", "W", "W", "W", "W", "C", "C", "C", "C", "C", "C", "W", "W", "W", "W", "W", "W", "W", "W", "W", "W", "W", "W", "C", "C", "C", "C", "C", "C", "W", "W", "W", "W", "W", "W", "W", "W", "W", "W", "W", "W", "C", "C", "C", "C", "C", "C", "W", "W", "W", "W", "W", "W", "W", "W", "W", "W", "W", "W", "C", "C", "C", "C", "C", "C", "W", "W", "W", "W", "W", "W", "W", "W", "W", "W", "W", "W", "C", "C", "C", "C", "C", "C", "W", "W", "W", "W", "W", "W", "W", "W", "W", "W", "W", "W", "C", "C", "C", "C", "C", "C", "W", "W", "W", "W", "W", "W", "Ba", "Ba", "Ba", "Ba", "Ba", "Ba", "Ba", "Ba", "Ba", "Ba", "Ba", "Ba", "Ba", "Ba", "Ba", "Ba", "Ba", "Ba", "Ba", "Ba", "Ba", "Ba", "Ba", "Ba", "Ba", "Ba", "Ba", "Ba", "Ba", "Ba", "Ba", "Ba"], "positions_angstrom": [[-6.372, -9.861, 5.741], [-6.372, -3.797, 5.741], [-6.372, -15.926, 5.741], [-6.339, -6.83, 5.764], [-6.339, -0.765, 5.764], [-6.339, -12.894, 5.764], [-1.356, -6.831, 5.712], [-1.356, -0.767, 5.712], [-1.356, -12.895, 5.712], [-4.879, -8.351, 5.5], [-4.879, -2.286, 5.5], [-4.879, -14.415, 5.5], [-3.344, -6.97, 6.175], [-3.344, -0.906, 6.175], [-3.344, -13.035, 6.175], [-3.362, -9.738, 6.168], [-3.362, -3.673, 6.168], [-3.362, -15.802, 6.168], [-1.201, -8.362, 7.194], [-1.201, -2.298, 7.194], [-1.201, -14.427, 7.194], [-1.197, -11.386, 7.227], [-1.197, -5.322, 7.227], [-1.197, -17.451, 7.227], [-3.292, -11.38, 7.456], [-3.292, -5.315, 7.456], [-3.292, -17.444, 7.456], [-1.377, -9.886, 5.686], [-1.377, -3.821, 5.686], [-1.377, -15.95, 5.686], [-5.376, -11.367, 7.699], [-5.376, -5.303, 7.699], [-5.376, -17.431, 7.699], [-5.358, -8.379, 7.8], [-5.358, -2.315, 7.8], [-5.358, -14.444, 7.8], [-3.115, -9.867, 8.934], [-3.115, -3.803, 8.934], [-3.115, -15.932, 8.934], [-3.112, -6.82, 8.939], [-3.112, -0.756, 8.939], [-3.112, -12.885, 8.939], [-1.658, -8.361, 9.224], [-1.658, -2.296, 9.224], [-1.658, -14.425, 9.224], [-5.175, -6.798, 9.216], [-5.175, -0.734, 9.216], [-5.175, -12.863, 9.216], [-0.227, -6.809, 9.477], [-0.227, -0.745, 9.477], [-0.227, -12.874, 9.477], [-0.185, -9.842, 9.523], [-0.185, -3.777, 9.523], [-0.185, -15.906, 9.523], [-5.058, -8.362, 10.681], [-5.053, -2.305, 10.671], [-5.077, -14.427, 10.682], [-4.993, -11.395, 10.718], [-4.988, -5.336, 10.728], [-5.001, -17.466, 10.73], [-0.09, -11.376, 10.929], [-0.081, -5.323, 10.946], [-0.09, -17.45, 10.953], [-3.607, -9.834, 11.032], [-3.597, -3.778, 11.039], [-3.616, -15.903, 11.031], [-2.189, -11.37, 11.246], [-2.179, -5.318, 11.254], [-2.184, -17.434, 11.255], [-2.125, -8.355, 11.269], [-2.125, -2.291, 11.28], [-2.141, -14.415, 11.251], [-6.985, -9.861, 12.382], [-7.009, -3.783, 12.383], [-6.99, -15.923, 12.422], [-6.917, -6.779, 12.462], [-6.952, -0.73, 12.464], [-6.948, -12.86, 12.393], [-1.995, -6.826, 12.733], [-2.016, -0.754, 12.746], [-2.031, -12.893, 12.691], [-5.519, -8.37, 12.764], [-5.524, -2.299, 12.725], [-5.542, -14.408, 12.781], [-4.078, -6.829, 12.997], [-4.095, -0.73, 12.969], [-4.112, -12.852, 12.988], [-4.017, -9.841, 13.126], [-4.019, -3.763, 13.135], [-4.058, -15.865, 13.109], [-1.765, -8.491, 14.023], [-1.819, -2.41, 14.061], [-1.802, -14.548, 13.997], [-1.886, -11.359, 14.097], [-1.919, -5.245, 14.11], [-1.948, -17.351, 14.108], [-0.463, -9.986, 14.726], [-0.449, -3.877, 14.72], [-0.434, -16.01, 14.679], [-3.85, -11.426, 14.638], [-3.918, -5.404, 14.543], [-3.96, -17.417, 14.534], [-5.898, -11.391, 14.527], [-5.966, -5.368, 14.566], [-5.984, -17.53, 14.556], [-6.206, -8.344, 14.68], [-6.097, -2.284, 14.647], [-6.338, -14.178, 14.676], [-3.843, -9.343, 16.68], [-7.518, -11.516, 17.291], [-3.791, -13.775, 16.507], [-7.518, -16.114, 17.414], [-3.799, -18.655, 16.89], [-7.582, -20.672, 17.35], [-3.963, -22.564, 16.994], [-7.639, -6.8, 17.244], [-4.428, -7.036, 20.859], [-7.951, -9.301, 21.068], [-4.369, -11.594, 20.825], [-7.935, -13.818, 21.105], [-4.365, -16.09, 20.886], [-7.94, -18.398, 21.145], [-4.408, -20.651, 21.024], [-7.971, -22.927, 21.122], [-4.43, -9.285, 24.646], [-7.937, -11.559, 24.646], [-4.43, -13.834, 24.646], [-7.937, -16.108, 24.646], [-4.43, -18.382, 24.646], [-7.937, -20.656, 24.646], [-4.43, -22.93, 24.646], [-7.937, -7.011, 24.646], [-4.43, -7.011, 28.188], [-7.937, -9.285, 28.188], [-4.43, -11.559, 28.188], [-7.937, -13.834, 28.188], [-4.43, -16.108, 28.188], [-7.937, -18.382, 28.188], [-4.43, -20.656, 28.188], [-7.937, -22.93, 28.188]]}, "structure_relaxed_by_DFT": {"cell_angstrom": [[-7.013, 0.0, 0.0], [0.0, -18.193, 0.0], [0.0, 0.0, 33.688]], "elements": ["W", "W", "W", "W", "W", "W", "C", "C", "C", "C", "C", "C", "W", "W", "W", "W", "W", "W", "W", "W", "W", "W", "W", "W", "C", "C", "C", "C", "C", "C", "W", "W", "W", "W", "W", "W", "W", "W", "W", "W", "W", "W", "C", "C", "C", "C", "C", "C", "W", "W", "W", "W", "W", "W", "W", "W", "W", "W", "W", "W", "C", "C", "C", "C", "C", "C", "W", "W", "W", "W", "W", "W", "W", "W", "W", "W", "W", "W", "C", "C", "C", "C", "C", "C", "W", "W", "W", "W", "W", "W", "W", "W", "W", "W", "W", "W", "C", "C", "C", "C", "C", "C", "W", "W", "W", "W", "W", "W", "Ba", "Ba", "Ba", "Ba", "Ba", "Ba", "Ba", "Ba", "Ba", "Ba", "Ba", "Ba", "Ba", "Ba", "Ba", "Ba", "Ba", "Ba", "Ba", "Ba", "Ba", "Ba", "Ba", "Ba", "Ba", "Ba", "Ba", "Ba", "Ba", "Ba", "Ba", "Ba"], "positions_angstrom": [[-6.372, -9.861, 5.741], [-6.372, -3.797, 5.741], [-6.372, -15.926, 5.741], [-6.339, -6.83, 5.764], [-6.339, -0.765, 5.764], [-6.339, -12.894, 5.764], [-1.356, -6.831, 5.712], [-1.356, -0.767, 5.712], [-1.356, -12.895, 5.712], [-4.879, -8.351, 5.5], [-4.879, -2.286, 5.5], [-4.879, -14.415, 5.5], [-3.344, -6.97, 6.175], [-3.344, -0.906, 6.175], [-3.344, -13.035, 6.175], [-3.362, -9.738, 6.168], [-3.362, -3.673, 6.168], [-3.362, -15.802, 6.168], [-1.201, -8.362, 7.194], [-1.201, -2.298, 7.194], [-1.201, -14.427, 7.194], [-1.197, -11.386, 7.227], [-1.197, -5.322, 7.227], [-1.197, -17.451, 7.227], [-3.292, -11.38, 7.456], [-3.292, -5.315, 7.456], [-3.292, -17.444, 7.456], [-1.377, -9.886, 5.686], [-1.377, -3.821, 5.686], [-1.377, -15.95, 5.686], [-5.376, -11.367, 7.699], [-5.376, -5.303, 7.699], [-5.376, -17.431, 7.699], [-5.358, -8.379, 7.8], [-5.358, -2.315, 7.8], [-5.358, -14.444, 7.8], [-3.115, -9.867, 8.934], [-3.115, -3.803, 8.934], [-3.115, -15.932, 8.934], [-3.112, -6.82, 8.939], [-3.112, -0.756, 8.939], [-3.112, -12.885, 8.939], [-1.658, -8.361, 9.224], [-1.658, -2.296, 9.224], [-1.658, -14.425, 9.224], [-5.175, -6.798, 9.216], [-5.175, -0.734, 9.216], [-5.175, -12.863, 9.216], [-0.227, -6.809, 9.477], [-0.227, -0.745, 9.477], [-0.227, -12.874, 9.477], [-0.185, -9.842, 9.523], [-0.185, -3.777, 9.523], [-0.185, -15.906, 9.523], [-5.044, -8.359, 10.667], [-5.039, -2.311, 10.657], [-5.043, -14.42, 10.667], [-4.993, -11.397, 10.725], [-4.992, -5.342, 10.735], [-5.0, -17.462, 10.728], [-0.085, -11.374, 10.926], [-0.08, -5.315, 10.947], [-0.083, -17.451, 10.953], [-3.602, -9.846, 11.03], [-3.594, -3.788, 11.048], [-3.602, -15.915, 11.041], [-2.168, -11.368, 11.237], [-2.165, -5.32, 11.239], [-2.165, -17.442, 11.248], [-2.167, -8.337, 11.26], [-2.156, -2.273, 11.281], [-2.167, -14.398, 11.254], [-6.989, -9.855, 12.388], [-7.023, -3.761, 12.388], [-6.987, -15.91, 12.411], [-6.946, -6.775, 12.455], [-6.965, -0.715, 12.47], [-6.96, -12.839, 12.412], [-2.007, -6.798, 12.731], [-2.015, -0.738, 12.755], [-2.019, -12.858, 12.703], [-5.539, -8.346, 12.713], [-5.543, -2.273, 12.672], [-5.545, -14.381, 12.714], [-4.084, -6.804, 12.958], [-4.094, -0.713, 12.952], [-4.098, -12.831, 12.959], [-4.043, -9.807, 13.105], [-4.048, -3.723, 13.128], [-4.055, -15.83, 13.111], [-1.765, -8.515, 13.95], [-1.827, -2.435, 14.021], [-1.797, -14.553, 13.953], [-1.907, -11.32, 14.111], [-1.934, -5.242, 14.134], [-1.942, -17.33, 14.114], [-0.451, -9.979, 14.774], [-0.455, -3.893, 14.794], [-0.443, -16.001, 14.698], [-3.86, -11.434, 14.653], [-3.928, -5.429, 14.534], [-3.932, -17.441, 14.542], [-5.888, -11.388, 14.485], [-5.97, -5.345, 14.5], [-5.95, -17.436, 14.482], [-6.217, -8.354, 14.633], [-6.114, -2.337, 14.598], [-6.284, -14.273, 14.623], [-3.794, -9.263, 16.67], [-7.426, -11.517, 17.332], [-3.783, -13.683, 16.575], [-7.508, -16.168, 17.433], [-3.877, -18.708, 16.87], [-7.587, -20.676, 17.413], [-3.961, -22.634, 17.013], [-7.551, -6.712, 17.321], [-4.312, -7.031, 20.888], [-7.821, -9.289, 21.075], [-4.26, -11.566, 20.818], [-7.816, -13.811, 21.135], [-4.283, -16.096, 20.846], [-7.826, -18.41, 21.173], [-4.309, -20.659, 20.958], [-7.832, -22.922, 21.152], [-4.416, -9.289, 24.651], [-7.923, -11.563, 24.651], [-4.416, -13.837, 24.651], [-7.923, -16.111, 24.651], [-4.416, -18.385, 24.651], [-7.923, -20.66, 24.651], [-4.416, -22.934, 24.651], [-7.923, -7.015, 24.651], [-4.416, -7.015, 28.193], [-7.923, -9.289, 28.193], [-4.416, -11.563, 28.193], [-7.923, -13.837, 28.193], [-4.416, -16.111, 28.193], [-7.923, -18.385, 28.193], [-4.416, -20.66, 28.193], [-7.923, -22.934, 28.193]]}, "work_of_adhesion_is_capped": "The calculated work to part is larger than the metal's own work of cohesion, so the work of adhesion is the latter. The work to part is the interface's, and a margin of under about 0.1 J/m² doesn't settle which would break first.", "run_times": ["search of a film's placings with PET-MAD (140 atoms): 218 s on 16 vCPUs (AMD EPYC).", "r²SCAN+rVV10 relaxation of a slab, 5 runs (32 to 140 atoms): 96 to 737 s each on 16 vCPUs (AMD EPYC, Intel Xeon)."]}